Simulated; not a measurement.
{"formula": "Ba4SrCa4", "space_group": "I4/mmm", "property": "surface energy and work function", "of": {"face": "(1 0 0)", "termination": "Ba, with 2 Ca at 0.19 Å beneath it as cut"}, "method": {"name": "r²SCAN on a slab", "program": "dft", "known_error": "In our r²SCAN tests on four faces of Fe and Ni, work functions were 0.25 to 1.0 eV too low, and Fe's mean surface energy matched measurement; other magnets' are untested."}, "notes": ["The slab was started in the crystal's magnetic order, and no other was tried at the face.", "The surface stress is rough: in our test on one face of a metal, it went from 0.8 to 1.9 N/m with the mesh and the thickness.", "The cut breaks 15.3 Ba–Ca (4.24 to 4.30 Å) and 2.6 Ba–Sr (4.11 Å) bonds per nm², for the two new faces together.", "The slab is bare and stoichiometric. A learned potential (PET-OMat) chose its cut and starting positions, from which r²SCAN relaxed it. A reconstruction may have been missed, and no other thickness was tried."], "caution": "The crystal's structure or ground state is in some doubt; see the notes after the results.", "values": {"surface_energy_J_per_m2": 0.43, "work_function_eV": 2.59, "tensile_surface_stress_averaged_over_directions_N_per_m": 0.1, "outer_atoms_move_out_from_slab_middle_A": {"Ba": 0.24}}, "structure": {"cell": {"a": 12.674, "c": 6.176}, "sites": [["Ba", "8i", 0.3244, 0, 0], ["Sr", "2a", 0, 0, 0], ["Ca", "8h", 0.339, 0.339, 0]], "relaxed_in": "r²SCAN", "starting_structure": "a calculated one from the Alexandria database", "slab": {"atoms": 36, "thickness_A": 12.7, "surface_cell": {"a": 12.35, "b": 14.08, "gamma": 115.7}}}, "ground_state": {"method": "r²SCAN", "program": "dft", "energy_above_hull_meV_per_atom": 45, "magnetic_order": "antiferromagnetic"}, "notes_on_the_results": {"notes": ["Another cut of this face gives 0.43 J/m², as the mean of its two sides.", "The remaining notes are on the crystal's structure and ground state.", "Only some starts reach its moments, and DFT often gives such a metal moments that the real one lacks, so this one's may not be real.", "In its magnetic order, a distortion strains the crystal by up to 0.3% and shifts atoms by up to 0.01 Å, which is averaged out in the structure that is given."]}, "run_times": {"this_property": ["The learned potential PET-OMat, first guess at the structure, which DFT may not use (18 atoms): 8 s on 4 vCPUs (AMD EPYC).", "The learned potential PET-OMat, screening and relaxations of candidate slabs, 4 runs (at most 96 atoms): from 27 s (1 face) to 4.1 min (13 faces) on 16 vCPUs, summing to 6.0 min.", "r²SCAN relaxation in a fixed cell, 5 runs (spin-polarised, cell with vacuum): from 2.5 min (36 atoms, 12 k-points, 4 steps) to 15 min (36 atoms, 9 k-points, 7 steps) on 16 vCPUs, summing to 40 min.", "r²SCAN single point, 9 runs (spin-polarised): from 2.0 min (18 atoms, 6×6×6 k-mesh) to 14 min (36 atoms, 20 k-points, cell with vacuum) on 16 vCPUs, summing to 63 min.", "Together these used 29 vCPU-hours.", "These runs were for 5 cuts of its faces together."]}}